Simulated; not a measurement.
{"formula": "C2H4N4O", "space_group": "P2_1/c", "property": "refractive index and optical absorption", "method": {"name": "r²SCAN+rVV10 by independent particles, moved to HSE06's gap, without excitons, local fields, phonons or spin–orbit coupling", "program": "dft", "known_error": "In our tests on three crystals of molecules or rare-gas atoms the refractive index was 6 to 9% too high, partly because their relaxed cells are denser than the measured ones."}, "notes": ["Local fields, which are strong in a molecule or a molecular ion, would lower the index most along its bonds, and can halve the birefringence, though they hardly changed a carbonate's.", "The onsets rest on HSE06's gap, which is too narrow in such crystals, and leave out excitons, which lower a real edge and so take back much of that error, or reverse it. In our two tests, that gap lay 0.3 and 0.4 eV above the measured edge of absorption.", "The remaining notes are on the crystal's structure and ground state.", "In a crystal of molecules, the gap in r²SCAN+rVV10 was typically 35 to 45% narrower than by G₀W₀ in our tests."], "values": {"refractive_index_at_long_wavelengths": 1.71, "electronic_permittivity": 2.94, "refractive_index_at_589_nm": 1.74, "refractive_index_at_589_nm_by_polarisation": {"at 5° from a": 1.48, "along b": 1.72, "nearly perpendicular to the ab plane": 2.0}, "birefringence_at_long_wavelengths": 0.481, "birefringence_at_589_nm": 0.519, "abbe_number": 35, "onset_of_direct_absorption_at_1_per_μm_eV": 5.61, "onset_above_band_gap_eV": 0.22, "onset_of_direct_absorption_at_10_per_μm_eV": 5.83, "direct_absorption_at_589_nm_per_μm": 0, "efficiency_of_an_ideal_solar_cell_0.5_μm_thick_by_direct_absorption_percent": 0.0}, "structure": {"cell": {"a": 6.304, "b": 5.088, "c": 13.565, "beta": 108.73}, "sites": [["C", "4e", 0.1586, 0.2367, 0.4085], ["C", "4e", 0.2653, 0.2177, 0.5252], ["H", "4e", 0.0551, 0.0179, 0.2746], ["H", "4e", 0.1717, 0.6611, 0.8884], ["H", "4e", 0.1533, 0.1872, 0.0616], ["H", "4e", 0.4227, 0.1718, 0.0467], ["O", "4e", 0.1019, 0.0422, 0.87], ["N", "4e", 0.1314, 0.0168, 0.3535], ["N", "4e", 0.3077, 0.559, 0.0576], ["N", "4e", 0.3491, 0.6028, 0.1505], ["N", "4e", 0.387, 0.6678, 0.2342]], "relaxed_in": "r²SCAN+rVV10", "starting_structure": "a measured one from the Crystallography Open Database"}, "ground_state": {"method": "r²SCAN+rVV10", "program": "dft", "energy_above_hull_meV_per_atom": 300, "magnetic_order": "none"}, "notes_on_the_results": {"notes": ["Every transition is moved up by 1.13 eV, which makes the least direct gap 5.39 eV, as in HSE06. That is also its band gap.", "The transition across r²SCAN+rVV10's least direct gap, at Γ, is forbidden or nearly so: its Kane energy 2|p|²/m is under 0.01 eV. The first transition at that point whose mean Kane energy is 1 eV or more lies 1.08 eV higher.", "Some polarisation reaches 1 per μm at 5.51 eV, and at 5.78 eV all of them do, a spread of 0.27 eV. The first polarisation lies at 5° from c and the last along b, 90° apart.", "Up to 12 eV, the mean ε₂, smoothed by 0.1 eV, has peaks of 0.78 at 5.9 eV, 8.3 at 7.2 eV and 1.9 at 10.0 eV.", "The remaining notes are on the crystal's structure and ground state.", "Its volume ends 6% smaller than in the measured structure from which it began. The calculation leaves out thermal and zero-point expansion."]}, "run_times": {"this_property": ["HSE06 single point with band energies (44 atoms, 12 k-points, bands at 6 k-points): 20 s on 16 vCPUs (AMD EPYC).", "r²SCAN+rVV10 single point with independent-particle optics (44 atoms, 48 k-points, 24-point k-mesh for the optics, 179 bands, k·p interpolation between the k-points): 29 s on 16 vCPUs (AMD EPYC).", "r²SCAN+rVV10 single point with independent-particle optics (44 atoms, 48 k-points, 1 k-point for the optics, 66 empty bands): 22 s on 16 vCPUs (AMD EPYC).", "Together these used 19 vCPU-minutes."]}}